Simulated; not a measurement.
{"material": "Pm-3m SrTiO₃(100), distorted by relaxation, on Fm-3m TiN(100)", "what": "A dielectric film's permittivity, and the inverse capacitance of its ideal interface, calculated in r²SCAN+rVV10", "check_against_measurements": "The interface capacitance from this method failed its check against measurements, so it is only an ideal, abrupt interface's and shouldn't be taken for a real device's. On six measured capacitors it did worse than guessing, being about 60 m²/F too low for two of amorphous Al₂O₃, for which sapphire stood in, and from 7 too low to 9 too high for the others. The permittivities were far better than guessing, but also missed the bars that were set beforehand: the static one through a few crystals with soft modes, and the electronic one narrowly.", "cell": {"method": "Both lattices are from r²SCAN+rVV10 in VASP, and the electrode is strained to fit the film. This is the pair's smallest fit, whose faces needn't be those that would grow. The learned potential PET-MAD, with D3's dispersion, relaxed 32 placings and chose the endings and how the two lie. r²SCAN+rVV10 in our DFT code then relaxed the stack to 0.01 eV/Å, within any symmetry that it nearly had, and with the electrode's last 3 Å held where that potential left it. The DFT runs have no spin. It wasn't searched for unstable modes, and nothing tests whether the two would react.", "film": {"bulk_lattice_lengths_A": [3.902, 3.902, 3.902], "atoms": 150, "thickness_between_outer_atoms_A": 21.9, "plane_at_the_interface_before_relaxing": "5 Ti and 10 O"}, "electrode": {"bulk_lattice_lengths_A": [4.233, 4.233, 4.233], "atoms": 80, "thickness_between_outer_atoms_A": 8.4, "plane_at_the_interface_before_relaxing": "8 Ti and 8 N", "strain_in_the_plane": "+3.1% and +3.1%"}, "shortest_distance_across": "1.99 Å, from the electrode's Ti to the film's O"}, "warnings": ["Some of these results are doubtful; see the notes after them."], "with_frozen_ions": {"method": "r²SCAN+rVV10, with electrons and then holes drawn in by a charged sheet over the film. The ions are frozen.", "program": "our DFT code", "no_value": "The gate changed the filling of the film's own levels by more than our limit, which is 2% of the added carriers, with both electrons and holes. That says nothing of a real stack's leakage, since this functional's gaps are too narrow and the levels may belong to the film's cut faces."}, "bulk_crystal": {"method": "The dielectric response of the film's bulk crystal in r²SCAN+rVV10, along the film's normal, at 0 K and in a fixed cell", "program": "our DFT code", "known_error": "Against measurements, the electronic value was 5% too high on average (41 crystals). The static one was a median of 5% off (43), but up to 60% too high where a mode is soft, and over three times too high in rutile.", "why_null": "The crystal has an unstable mode at 0 K, and so no static permittivity.", "pressure_at_this_lattice_GPa": -0.8, "static_permittivity": null, "electronic_permittivity": 5.65}, "structure": {"about": "As relaxed above. The first 150 atoms are the film's.", "cell_in_the_plane_A": [[3.902, 7.804], [-7.804, 3.902]], "symbols": "Sr O Ti O O Sr O Ti O O Sr O Ti O O Sr O Ti O O Sr O Ti O O Sr O Ti O O Sr O Ti O O Sr O Ti O O Sr O Ti O O Sr O Ti O O Sr O Ti O O Sr O Ti O O Sr O Ti O O Sr O Ti O O Sr O Ti O O Sr O Ti O O Sr O Ti O O Sr O Ti O O Sr O Ti O O Sr O Ti O O Sr O Ti O O Sr O Ti O O Sr O Ti O O Sr O Ti O O Sr O Ti O O Sr O Ti O O Sr O Ti O O Sr O Ti O O Sr O Ti O O Sr O Ti O O Ti N Ti N Ti N Ti N Ti N Ti N Ti N Ti N Ti N Ti N Ti N Ti N Ti N Ti N Ti N Ti N Ti N Ti N Ti N Ti N Ti N Ti N Ti N Ti N Ti N Ti N Ti N Ti N Ti N Ti N Ti N Ti N Ti N Ti N Ti N Ti N Ti N Ti N Ti N Ti N", "positions_A": "-3.87 3.93 37.97; -1.92 5.88 38.20; -1.92 5.88 36.30; -3.87 5.88 36.23; -1.92 3.93 36.23; -3.87 3.93 34.25; -1.91 5.89 34.27; -1.92 5.88 32.36; -3.87 5.88 32.32; -1.92 3.93 32.32; -3.87 3.93 30.39; -1.93 5.87 30.36; -1.91 5.88 28.46; -3.87 5.88 28.38; -1.92 3.93 28.38; -3.86 3.93 26.51; -1.88 5.90 26.44; -1.92 5.88 24.57; -3.87 5.88 24.54; -1.91 3.93 24.51; -3.87 3.94 22.62; -1.99 5.85 22.52; -1.90 5.89 20.65; -3.87 5.87 20.56; -1.93 3.92 20.42; -3.89 3.97 18.75; -2.00 6.18 18.55; -1.96 5.48 16.86; -3.83 5.45 16.43; -1.80 3.85 17.37; -3.87 7.83 37.97; -1.92 9.78 38.20; -1.92 9.78 36.30; -3.87 9.78 36.23; -1.92 7.83 36.24; -3.87 7.83 34.24; -1.91 9.78 34.27; -1.92 9.78 32.36; -3.87 9.78 32.32; -1.92 7.83 32.31; -3.87 7.83 30.39; -1.92 9.78 30.36; -1.92 9.78 28.47; -3.87 9.78 28.39; -1.92 7.83 28.41; -3.87 7.83 26.51; -1.90 9.78 26.45; -1.91 9.78 24.57; -3.86 9.78 24.50; -1.92 7.83 24.46; -3.87 7.83 22.62; -1.93 9.79 22.51; -1.90 9.76 20.66; -3.87 9.77 20.45; -1.91 7.86 20.59; -3.94 7.80 18.75; -1.71 10.01 18.55; -2.41 10.08 16.85; -4.05 9.85 17.39; -1.76 8.51 16.29; -7.77 3.93 37.97; -5.81 5.88 38.20; -5.82 5.88 36.30; 0.04 1.98 36.24; -5.82 3.93 36.24; -7.77 3.93 34.24; -5.82 5.88 34.27; -5.82 5.88 32.36; 0.04 1.98 32.31; -5.82 3.93 32.31; 0.04 0.03 30.39; -5.81 5.89 30.36; -5.82 5.88 28.46; 0.03 1.98 28.42; -5.82 3.93 28.41; 0.03 0.03 26.51; -5.85 5.86 26.46; -5.82 5.88 24.58; 0.03 1.97 24.46; -5.81 3.93 24.48; 0.04 0.03 22.64; -5.77 5.92 22.55; -5.78 5.88 20.70; 0.06 1.99 20.64; -5.81 3.95 20.63; -7.70 3.95 18.94; -5.78 5.92 18.48; -5.75 6.02 16.52; 0.21 2.71 16.44; -6.38 4.15 16.42; 0.04 3.93 37.97; 1.99 5.88 38.20; 1.99 5.88 36.30; 0.04 5.88 36.24; -5.82 7.83 36.23; 0.04 3.93 34.24; 1.98 5.89 34.27; 1.99 5.88 32.36; 0.04 5.88 32.30; 1.99 3.93 32.32; 0.04 3.93 30.39; 2.00 5.87 30.36; 1.99 5.88 28.47; 0.04 5.88 28.42; 1.99 3.93 28.39; 0.03 3.93 26.51; 1.96 5.91 26.44; 1.98 5.88 24.57; 0.04 5.88 24.43; 1.98 3.93 24.53; 0.03 3.92 22.63; 2.05 5.82 22.53; 1.94 5.88 20.68; 0.01 5.83 20.71; -5.78 7.83 20.57; 0.08 3.79 18.87; 1.51 5.79 18.54; 1.83 5.77 16.75; -0.22 6.03 16.42; -5.21 7.90 16.44; 0.03 7.83 37.97; -1.92 1.98 38.20; -1.92 1.98 36.30; 0.04 9.78 36.24; 1.99 7.83 36.24; 0.04 7.83 34.24; -1.91 1.97 34.27; -1.92 1.98 32.36; -3.87 1.98 32.32; 1.99 7.83 32.31; 0.03 7.83 30.39; -1.92 1.99 30.36; -1.92 1.98 28.47; -3.87 1.98 28.40; 1.99 7.83 28.42; 0.03 7.83 26.51; -1.91 1.95 26.44; -1.92 1.98 24.57; -3.87 1.98 24.48; 1.98 7.83 24.44; 0.03 7.83 22.59; -1.94 2.03 22.51; -1.94 1.95 20.66; -3.84 1.96 20.53; 2.01 7.79 20.67; -0.08 7.97 18.27; -1.71 1.60 18.55; -1.55 1.82 16.72; -3.22 2.11 16.28; 2.08 7.60 16.41; -1.77 9.06 6.15; 0.18 8.08 6.00; 0.18 8.08 8.12; -1.77 9.06 8.11; -1.79 9.02 10.18; 0.18 8.08 10.17; 0.19 8.07 12.21; -1.78 9.03 12.26; -1.75 8.84 14.33; 0.18 8.08 14.25; -3.72 5.16 6.15; -1.77 4.18 6.00; -1.77 4.18 8.12; -3.72 5.16 8.11; -3.70 5.18 10.20; -1.77 4.18 10.21; -1.76 4.20 12.30; -3.73 5.16 12.30; -3.60 5.24 14.37; -1.77 4.22 14.44; -0.80 6.13 6.15; 1.16 5.16 6.00; 1.15 5.16 8.12; -0.80 6.13 8.11; -0.76 6.11 10.20; 1.16 5.16 10.22; 1.20 5.12 12.31; -0.77 6.12 12.28; -0.61 6.15 14.33; 1.26 5.25 14.41; 2.13 7.11 6.15; -3.72 10.04 6.00; -3.72 10.03 8.12; 2.13 7.11 8.11; 2.14 7.13 10.20; -3.72 10.03 10.21; -3.72 10.04 12.31; 2.14 7.13 12.28; 2.11 7.32 14.33; -3.67 10.00 14.44; -2.75 2.23 6.15; -0.79 1.26 6.00; -0.80 1.25 8.12; -2.75 2.23 8.11; -2.77 2.25 10.19; -0.80 1.26 10.21; -0.77 1.29 12.30; -2.77 2.24 12.26; -2.96 2.26 14.31; -0.91 1.35 14.40; 0.18 3.20 6.15; -5.67 6.13 6.00; -5.68 6.13 8.12; 0.18 3.21 8.11; 0.16 3.19 10.21; -5.68 6.13 10.23; -5.69 6.12 12.35; 0.18 3.22 12.33; -0.01 3.13 14.41; -5.70 6.08 14.42; -4.70 8.08 6.15; -2.75 7.11 6.00; -2.75 7.11 8.12; -4.70 8.08 8.11; -4.73 8.10 10.21; -2.75 7.10 10.20; -2.80 7.09 12.26; -4.69 8.08 12.32; -4.72 8.20 14.40; -2.73 7.05 14.31; -6.65 4.18 6.15; -4.70 3.21 6.00; -4.70 3.20 8.12; -6.65 4.18 8.11; -6.64 4.17 10.20; -4.71 3.20 10.19; -4.73 3.24 12.24; -6.66 4.18 12.31; -6.52 4.00 14.37; -4.75 3.17 14.30"}, "notes_on_the_results": {"warnings": ["In the film's middle, bonds have changed by 0.04 Å rms and the spacing by +0.2%. So it is no longer quite the named crystal.", "At the interface, 2 O of the film's atoms lost at least half of their bonds within it."]}, "run_times": ["structure search with the learned potential PET-MAD and D3 (230 atoms): 691 s on 16 vCPUs (AMD EPYC).", "r²SCAN+rVV10 relaxation of the stack in our DFT code (230 atoms): 657 s on 32 vCPUs (AMD EPYC).", "r²SCAN+rVV10 gating of the stack with frozen ions in our DFT code, 2 runs (230 atoms): 749 to 926 s each on 32 vCPUs (AMD EPYC).", "r²SCAN+rVV10 dielectric response of the bulk crystal in our DFT code (5 atoms): 20 s on 16 vCPUs (AMD EPYC)."]}